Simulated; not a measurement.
{"material": "amorphous SiO₂/largely crystalline HfO₂ with an oxide layer of 75% Zr and 25% Al", "family": "dipole layers between amorphous silica and largely crystalline hafnia", "design": {"dopant": "Zr", "codopant": "Al", "share": 25}, "added_cations_1e14_per_cm2": {"Al": 1.81, "Zr": 5.44}, "method": "Learned potentials made this structure. NEP89 quenched the two films, and PET-MAD relaxed them, and then, with every mass set to 25 u, melted the middle of the stack at 5000 K, held it at 3200 K for 4.5 ps, cooled it to 1400 K in 9 ps and then to 100 K, and relaxed it. r²SCAN at 500 eV (PAW, Γ point, dipole correction) then relaxed it for up to 12 steps, towards 0.12 eV/Å. Atoms tagged 0 stayed where the potentials put them, and those tagged 2 moved as one body. The undoped stacks' and crystalline oxides' values were calculated beforehand in the DFT code, with the same PAW files. A threshold shift is the vacuum step of a blank, which is the same stack with a layer of HfO₂, less this stack's.", "check_against_measurements": "This method missed its check: for six elements, differences between mean shifts were 0.32 V off, where 0.25 was allowed and predicting no change gives 0.44. That supports a large change's direction, and not its size. The other quantities are unchecked. Measured with Al alone, in other stacks: +40 mV for each 10¹⁴/cm² (Suarez-Segovia et al., IEEE Electron Device Letters), and +0.12 V for 0.56 nm of its oxide (Zheng et al., IEEE Transactions on Electron Devices, 2022). No measured shift was compared for Zr.", "limits": "There is no silicon channel, gate metal or fixed charge, and the layer was put at the interface by hand. The potentials have no explicit long-range electrostatics. PET-MAD's energies favour large dipoles more than r²SCAN's do, so it probably exaggerates differences between layers. The slab's free faces can set its gap. The melt's height is fixed by an assumed volume for each oxide, which the added thickness mostly repeats.", "note": "This is one small glass. Its step scatters from glass to glass by 0.6 to 1.2 V, depending on the layer, so only the mean of many is a prediction. A state's shares are as the DFT code divides it among the atoms, and another division would give other shares.", "zero_of_the_shifts": "The blank only adds HfO₂ to HfO₂, which should shift nothing, yet its vacuum step lies 0.26 ± 0.05 V from that of the stack with no layer, for an unknown cause. So the zero of these shifts is unsure by about that much, and those from the blank were mostly more negative than the measured ones. This layer's mean shift is negative from the blank and positive from the stack with no layer, so the calculation doesn't show which way it moves a threshold.", "threshold_shift_of_all_cells_V": {"mean": -0.049, "standard_error": 0.066, "cells": 128, "mean_from_the_stack_with_no_layer": 0.216}, "r2SCAN": {"vacuum_step_hafnia_less_silica_eV": -1.09, "slab_gap_eV": 4.043, "highest_filled_state_shares": {"O": 0.96, "Si": 0.0, "Hf": 0.04, "Zr": 0.0, "Al": 0.0}, "lowest_empty_state_shares": {"O": 0.35, "Si": 0.02, "Hf": 0.1, "Zr": 0.51, "Al": 0.01}, "threshold_shift_V": -0.502, "largest_force_left_eV_per_angstrom": 0.083, "dopants": {"Al": {"effective_coordination_number": 4.21, "oxygen_bond_angstrom": 1.775, "share_of_its_oxygens_on_Si": 0.14, "share_of_its_oxygens_on_Hf": 0.71}, "Zr": {"effective_coordination_number": 4.74, "oxygen_bond_angstrom": 2.042, "share_of_its_oxygens_on_Si": 0.5, "share_of_its_oxygens_on_Hf": 0.5}}, "Si_O_Si_bridges": 40, "oxygens_on_one_Si": 16, "O_O_bonds": 0}, "structure_from_the_learned_potentials": {"cell_angstrom": [10.5, 10.5, 29.0], "elements": "O O O Si O Si O Si O O O Si Si O Si O Si O O Si O O O Si Si O O O Si Si O Si O Si O Si O Si O Si O O Si O Si O O O O Si O O O O O O O O O O Si O Si O Si O O O O O Si O O O O O Hf O Hf Hf Hf Hf O O O O Hf O O Hf O O Hf O O Hf O O Hf O O O Hf O O O O Hf O Hf Hf O O O Hf O Hf O Hf O Hf O O Hf O O O O O O O O O O Hf Hf O Hf O Hf O O Hf O O O Zr O Zr O Zr Zr O Al O O Zr O O O O O Al O O O Zr", "tags": "00010110010111000001011011011100011010101001101101001010110000110101000111112111221121212222221222112111212122122211121211122221211211212212211211111111111111111111111", "positions_angstrom": [[5.747, 2.725, 7.705], [1.735, 3.892, 5.737], [0.318, 4.396, 7.883], [6.135, 3.257, 9.151], [6.294, 5.914, 7.565], [7.544, 2.532, 16.462], [2.412, 4.111, 9.711], [0.259, 4.372, 6.256], [9.318, 0.576, 5.475], [1.568, 3.625, 12.627], [5.131, 6.697, 5.47], [9.598, 8.682, 11.43], [0.989, 4.807, 9.313], [9.814, 2.287, 12.252], [8.843, 1.992, 6.135], [10.344, 5.91, 5.853], [7.461, 5.685, 8.667], [9.013, 8.357, 6.115], [1.593, 8.544, 7.839], [6.694, 7.925, 10.802], [6.5, 4.325, 5.514], [5.581, 8.777, 9.94], [9.73, 7.507, 12.532], [5.953, 2.95, 6.116], [1.474, 7.998, 9.371], [6.153, 7.927, 12.376], [3.918, 0.04, 8.702], [10.5, 4.303, 10.516], [0.071, 3.724, 12.031], [4.208, 8.928, 9.086], [9.634, 3.344, 5.645], [9.035, 6.769, 6.317], [1.346, 0.962, 8.507], [3.732, 4.195, 10.64], [9.989, 7.608, 15.838], [6.416, 5.857, 5.936], [0.267, 8.585, 10.282], [2.049, 9.017, 6.356], [6.195, 2.002, 10.162], [10.226, 0.905, 8.538], [7.039, 6.505, 10.029], [4.352, 7.884, 7.808], [3.193, 3.701, 6.465], [1.244, 6.397, 9.333], [0.23, 8.943, 16.527], [0.735, 9.336, 5.499], [2.934, 8.41, 9.986], [8.678, 2.37, 15.278], [9.304, 1.963, 7.704], [5.516, 1.973, 11.634], [8.743, 6.346, 7.89], [9.842, 10.011, 7.811], [4.058, 2.803, 11.509], [4.4, 3.028, 5.552], [8.125, 8.707, 10.766], [3.531, 5.275, 6.946], [4.886, 0.588, 12.185], [8.0, 3.357, 17.777], [7.236, 1.981, 5.8], [2.794, 10.474, 6.464], [9.833, 9.723, 6.211], [7.792, 6.409, 5.362], [10.423, 0.906, 11.579], [6.623, 2.564, 12.634], [3.943, 6.858, 6.572], [9.829, 0.99, 10.076], [7.516, 4.09, 8.984], [9.73, 10.236, 16.188], [2.828, 7.73, 5.759], [3.059, 2.506, 7.587], [2.815, 0.906, 7.817], [9.806, 10.078, 12.244], [2.177, 7.83, 19.984], [4.498, 7.919, 14.475], [0.314, 8.577, 18.085], [7.464, 7.944, 15.027], [0.472, 5.628, 23.208], [7.682, 8.557, 17.596], [10.18, 4.059, 18.312], [0.32, 0.938, 19.713], [2.223, 8.292, 22.103], [7.471, 5.628, 23.208], [1.351, 1.505, 14.599], [1.521, 0.906, 11.74], [7.472, 6.881, 21.624], [2.052, 0.102, 19.861], [9.221, 8.292, 22.106], [4.024, 1.728, 18.339], [7.47, 4.157, 21.82], [5.718, 3.041, 22.11], [0.47, 9.407, 21.82], [9.22, 4.48, 23.635], [7.473, 0.376, 23.214], [7.469, 1.63, 21.632], [3.648, 2.995, 14.238], [0.471, 0.375, 23.214], [5.726, 9.729, 23.636], [2.221, 4.478, 23.638], [3.677, 8.977, 16.143], [2.286, 3.041, 20.034], [7.474, 9.409, 21.817], [5.526, 9.797, 15.878], [7.464, 1.904, 19.395], [0.182, 3.805, 16.419], [5.716, 1.673, 23.587], [6.203, 0.284, 19.604], [2.22, 6.921, 23.576], [0.325, 7.088, 19.432], [5.721, 6.923, 23.578], [3.97, 5.628, 23.206], [6.05, 6.652, 14.384], [3.968, 4.155, 21.818], [9.219, 9.727, 23.638], [9.223, 1.671, 23.587], [7.528, 9.879, 15.88], [9.143, 8.118, 20.068], [7.507, 9.172, 19.488], [2.219, 1.668, 23.589], [8.163, 6.703, 16.744], [5.719, 4.482, 23.632], [3.977, 7.477, 19.25], [5.797, 3.019, 19.958], [7.177, 10.484, 14.042], [2.219, 3.038, 22.113], [0.471, 6.88, 21.623], [3.972, 6.881, 21.623], [2.224, 9.726, 23.633], [0.404, 1.872, 17.996], [9.224, 6.921, 23.58], [6.238, 6.132, 16.522], [1.05, 5.303, 18.957], [0.471, 1.628, 21.631], [4.139, 3.956, 17.086], [9.202, 5.913, 18.247], [9.219, 3.04, 22.112], [3.962, 3.545, 19.16], [3.968, 1.629, 21.631], [5.724, 8.292, 22.104], [5.727, 8.206, 19.978], [3.973, 0.375, 23.214], [3.976, 9.408, 21.82], [9.33, 2.846, 19.943], [4.014, 0.324, 19.588], [0.471, 4.155, 21.821], [5.026, 4.318, 9.691], [1.453, 6.04, 14.13], [10.036, 6.417, 14.117], [8.507, 5.433, 15.15], [5.447, 9.675, 13.607], [8.858, 0.273, 19.505], [2.786, 1.365, 13.234], [0.096, 1.853, 15.98], [6.624, 5.172, 13.225], [4.681, 3.566, 15.491], [6.386, 3.168, 15.492], [4.43, 5.298, 14.979], [7.799, 3.736, 13.706], [1.698, 9.226, 15.956], [3.582, 10.366, 14.281], [7.268, 1.098, 17.164], [3.653, 7.166, 17.124], [9.592, 4.632, 12.971], [4.589, 5.689, 17.038], [3.624, 5.373, 11.75], [4.505, 5.581, 18.894], [3.957, 9.342, 18.226], [2.91, 4.905, 13.532]]}, "structure_after_r2SCAN": {"cell_angstrom": [10.5, 10.5, 29.0], "elements": "O O O Si O Si O Si O O O Si Si O Si O Si O O Si O O O Si Si O O O Si Si O Si O Si O Si O Si O Si O O Si O Si O O O O Si O O O O O O O O O O Si O Si O Si O O O O O Si O O O O O Hf O Hf Hf Hf Hf O O O O Hf O O Hf O O Hf O O Hf O O Hf O O O Hf O O O O Hf O Hf Hf O O O Hf O Hf O Hf O Hf O O Hf O O O O O O O O O O Hf Hf O Hf O Hf O O Hf O O O Zr O Zr O Zr Zr O Al O O Zr O O O O O Al O O O Zr", "tags": "00010110010111000001011011011100011010101001101101001010110000110101000111112111221121212222221222112111212122122211121211122221211211212212211211111111111111111111111", "positions_angstrom": [[5.747, 2.725, 7.705], [1.735, 3.892, 5.737], [0.318, 4.396, 7.883], [6.127, 3.278, 9.136], [6.294, 5.914, 7.565], [7.456, 2.648, 16.305], [2.39, 4.121, 9.65], [0.259, 4.372, 6.256], [9.318, 0.576, 5.475], [1.529, 3.678, 12.533], [5.131, 6.697, 5.47], [9.591, 8.709, 11.376], [0.968, 4.826, 9.3], [9.79, 2.295, 12.204], [8.843, 1.992, 6.135], [10.344, 5.91, 5.853], [7.461, 5.685, 8.667], [9.013, 8.357, 6.115], [1.593, 8.544, 7.839], [6.708, 7.954, 10.748], [6.5, 4.325, 5.514], [5.595, 8.8, 9.894], [9.702, 7.488, 12.421], [5.953, 2.95, 6.116], [1.478, 8.008, 9.369], [6.15, 7.952, 12.301], [3.918, 0.04, 8.702], [10.448, 4.319, 10.466], [0.023, 3.737, 11.975], [4.208, 8.935, 9.074], [9.634, 3.344, 5.645], [9.035, 6.769, 6.317], [1.346, 0.962, 8.507], [3.709, 4.242, 10.569], [9.88, 7.722, 15.653], [6.416, 5.857, 5.936], [0.276, 8.637, 10.249], [2.049, 9.017, 6.356], [6.161, 2.002, 10.11], [10.226, 0.905, 8.538], [7.051, 6.517, 10.017], [4.352, 7.884, 7.808], [3.193, 3.701, 6.465], [1.22, 6.414, 9.343], [0.151, 9.058, 16.306], [0.735, 9.336, 5.499], [2.943, 8.402, 9.978], [8.556, 2.458, 15.103], [9.304, 1.963, 7.704], [5.456, 1.995, 11.562], [8.743, 6.346, 7.89], [9.842, 10.011, 7.811], [4.012, 2.849, 11.432], [4.4, 3.028, 5.552], [8.126, 8.75, 10.695], [3.531, 5.275, 6.946], [4.809, 0.612, 12.061], [7.942, 3.492, 17.588], [7.236, 1.981, 5.8], [2.794, 10.474, 6.464], [9.833, 9.723, 6.211], [7.792, 6.409, 5.362], [10.393, 0.91, 11.546], [6.539, 2.593, 12.573], [3.943, 6.858, 6.572], [9.777, 0.974, 10.055], [7.516, 4.09, 8.984], [9.66, 10.361, 15.983], [2.828, 7.73, 5.759], [3.059, 2.506, 7.587], [2.815, 0.906, 7.817], [9.803, 10.078, 12.23], [2.118, 7.96, 19.765], [4.459, 7.986, 14.35], [0.254, 8.716, 17.868], [7.346, 8.082, 14.888], [0.418, 5.74, 22.987], [7.622, 8.702, 17.415], [10.116, 4.205, 18.078], [0.28, 1.113, 19.48], [2.169, 8.404, 21.883], [7.417, 5.741, 22.987], [1.299, 1.585, 14.451], [1.492, 0.931, 11.632], [7.418, 6.993, 21.404], [1.994, 0.249, 19.616], [9.167, 8.404, 21.886], [3.99, 1.864, 18.145], [7.415, 4.269, 21.6], [5.664, 3.153, 21.889], [0.416, 9.519, 21.6], [9.166, 4.593, 23.415], [7.418, 0.488, 22.993], [7.415, 1.742, 21.412], [3.58, 3.071, 14.115], [0.417, 0.487, 22.994], [5.672, 9.841, 23.415], [2.167, 4.591, 23.417], [3.601, 9.082, 15.964], [2.186, 3.141, 19.809], [7.42, 9.522, 21.596], [5.462, 9.933, 15.689], [7.409, 2.041, 19.204], [0.035, 3.978, 16.146], [5.662, 1.785, 23.366], [6.149, 0.419, 19.414], [2.165, 7.033, 23.355], [0.272, 7.224, 19.207], [5.667, 7.036, 23.357], [3.916, 5.74, 22.985], [6.009, 6.716, 14.23], [3.914, 4.267, 21.597], [9.165, 9.839, 23.418], [9.169, 1.783, 23.366], [7.469, 10.009, 15.699], [9.09, 8.244, 19.85], [7.462, 9.319, 19.303], [2.164, 1.781, 23.368], [8.033, 6.85, 16.606], [5.664, 4.595, 23.411], [3.919, 7.603, 19.052], [5.743, 3.152, 19.743], [7.133, 10.568, 13.85], [2.165, 3.15, 21.892], [0.417, 6.992, 21.402], [3.917, 6.993, 21.402], [2.17, 9.838, 23.413], [0.334, 2.05, 17.75], [9.169, 7.034, 23.359], [6.13, 6.266, 16.415], [0.997, 5.444, 18.69], [0.417, 1.74, 21.41], [3.976, 4.082, 16.925], [9.124, 6.048, 18.059], [9.165, 3.152, 21.891], [3.884, 3.676, 18.985], [3.914, 1.742, 21.41], [5.67, 8.404, 21.883], [5.678, 8.337, 19.757], [3.919, 0.488, 22.993], [3.922, 9.52, 21.599], [9.293, 2.992, 19.726], [3.97, 0.451, 19.382], [0.417, 4.267, 21.6], [5.02, 4.353, 9.642], [1.41, 6.104, 14.046], [9.986, 6.434, 14.028], [8.307, 5.584, 14.964], [5.401, 9.728, 13.493], [8.819, 0.418, 19.297], [2.747, 1.425, 13.118], [-0.005, 1.997, 15.764], [6.486, 5.226, 13.024], [4.582, 3.647, 15.373], [6.289, 3.308, 15.375], [4.373, 5.384, 14.849], [7.683, 3.846, 13.575], [1.618, 9.299, 15.719], [3.521, 10.429, 14.159], [7.175, 1.221, 17.003], [3.53, 7.276, 16.942], [9.536, 4.648, 12.901], [4.464, 5.805, 16.853], [3.569, 5.446, 11.638], [4.413, 5.701, 18.708], [3.901, 9.468, 18.015], [2.85, 4.982, 13.42]]}, "run_times": ["melt and quench of 2 cells with the learned potential PET-MAD, 64 runs (167 atoms): 2,811 to 7,148 s each on 4 vCPUs (AMD EPYC, Intel Xeon).", "r²SCAN relaxation, 128 runs (167 atoms): 130 to 963 s each on 16 vCPUs (AMD EPYC, Intel Xeon).", "HSE06 single point, 4 runs (167 atoms): 444 to 1,041 s each on 16 vCPUs (AMD EPYC, Intel Xeon)."]}